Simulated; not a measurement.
{"formula": "Mn2FeSi", "space_group": "I4/mmm", "property": "orbital make-up of the electronic states", "method": {"name": "r²SCAN, with Löwdin's projections of the states", "program": "our DFT code", "known_error": "In our tests on 61 crystals, our DFT code and VASP agreed within 0.05 eV on a centre and 1 point on a share nine times in ten, but another choice of orbitals often changes a share by 10 to 60% of itself, and typically moves a centre by 0.1 eV, or by 0.3 for an early metal's d and 0.7 for a metal's p."}, "notes": ["Our DFT code projects the states on free atoms' orbitals, made orthogonal by Löwdin's method, and our own script averages over energy, so counts and shares are approximate.", "A shell's centre is the mean energy of the middle 80% of its filled states, over all its element's atoms, and its marks are the means around their 10% and 90% points. Its count includes its share of the bonds, so a formally empty shell has one too.", "Energies are from the Fermi level, and states are counted down to −12 eV, or −17 for Si 3p. A shell may have gaps between its marks, so its centre is a mean and needn't be a level. Weight in a distant band can pull a mark far out, and the centre too.", "Densities of states are of both spins, and are converged to about 5%, except beside narrow peaks and in dips. Those at the Fermi level are averaged over about 0.1 eV, so beside a steep edge they take in its tail.", "The rest of the states lies in shells that aren't named, such as most elements' outer s, or in no orbital, as between the atoms. Most metals' empty p shells aren't projected on, so their neighbours' counts and shares take in part of that weight.", "The remaining notes are on the crystal's structure and ground state.", "r²SCAN puts the magnetic metals Cr, Fe and Co too low in energy beside many of their compounds, so one that has been made can seem unstable, most of all where that element is among its competing phases.", "r²SCAN can give a metal moments that are too large, or that the real one lacks, and can choose the wrong order.", "r²SCAN's large moments on Mn made several metals' volumes over 5% too large in our tests."], "structure": {"cell": {"a": 4.1, "c": 11.547}, "sites": [["Mn", "4c", 0, 0.5, 0], ["Mn", "4e", 0, 0, 0.1279], ["Fe", "4d", 0, 0.5, 0.25], ["Si", "4e", 0, 0, 0.3523]], "relaxed_in": "r²SCAN", "starting_structure": "a calculated one from the Alexandria database"}, "values": {"filled_shells": {"Mn 3d": {"electrons_per_atom": 5.7, "centre_eV": -3.02, "lower_mark_eV": -4.9, "upper_mark_eV": -1.0}, "Fe 3d": {"electrons_per_atom": 7.1, "centre_eV": -2.03, "lower_mark_eV": -4.5, "upper_mark_eV": -0.6}, "Si 3p": {"electrons_per_atom": 3.3, "centre_eV": -4.42, "lower_mark_eV": -6.6, "upper_mark_eV": -1.6}}, "states_at_the_fermi_level_per_eV_per_atom": 0.43, "mean_states_per_eV_per_atom_in_ranges_from_the_fermi_level": {"−1.5 to 0 eV": 0.93, "−0.3 to 0 eV": 0.49, "0 to 0.3 eV": 0.55, "0 to 1.5 eV": 0.69}, "shares_at_the_fermi_level_percent": {"Mn 3d": 51, "Fe 3d": 25, "Si 3p": 10, "the rest": 14}, "states_at_the_fermi_level_per_eV_per_atom_of_its_element": {"Mn 3d": 0.44, "Fe 3d": 0.42, "Si 3p": 0.17}}, "ground_state": {"method": "r²SCAN", "program": "our DFT code", "energy_above_hull_meV_per_atom": 47, "magnetic_order": "ferrimagnetic"}, "notes_on_the_results": {"notes": ["Within 1.5 eV of the Fermi level the density of states, per eV and atom and averaged over about 0.1 eV, is highest (1.63) at −1.05 eV. It stays above half of that from −2.23 to −0.68 eV, which reaches beyond those 1.5 eV. Within 1.5 eV of the Fermi level it is lowest (0.43) at the Fermi level."]}, "run_times": {"this_property": ["Our DFT code, r²SCAN single point with density of states (8 atoms, 9×9×9 k-mesh, 17×17×17 k-mesh for the density of states, spin-polarised): 37 s on 16 vCPUs (AMD EPYC)."]}}